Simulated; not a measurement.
{"formula": "Rb6Si10O23", "space_group": "Amm2", "property": "elastic stiffness", "method": {"name": "r²SCAN, from the stresses under small strains with the atoms relaxed, at 0 K", "program": "dft", "known_error": "In our tests of r²SCAN on semiconductors and insulators without moments, the bulk modulus was typically 6% from the measured one (167 crystals), and the shear modulus 4%, mostly too high (57)."}, "notes": ["The remaining notes are on the crystal's structure and ground state.", "The gap in r²SCAN is typically 20 to 30% too narrow, by our tests."], "caution": "Some of these results are doubtful; see the notes after them.", "values": {"bulk_modulus_GPa": null, "shear_modulus_GPa": null, "young_modulus_GPa": null, "poisson_ratio": null, "elastically_stable": null, "elastic_constants_GPa": null, "density_g_per_cm3": 3.09}, "structure": {"cell": {"a": 8.122, "b": 16.454, "c": 9.348}, "sites": [["Rb", "2a", 0, 0, 0.0034], ["Rb", "2b", 0.5, 0, 0], ["Rb", "4d", 0, 0.121, 0.6343], ["Rb", "4e", 0.5, 0.1195, 0.6353], ["Si", "4c", 0.2001, 0, 0.3566], ["Si", "8f", 0.1898, 0.204, 0.9429], ["Si", "8f", 0.3117, 0.1697, 0.238], ["O", "2a", 0, 0, 0.3388], ["O", "4c", 0.2589, 0, 0.5161], ["O", "4d", 0, 0.2304, 0.9049], ["O", "4e", 0.5, 0.1743, 0.1809], ["O", "8f", 0.1993, 0.2138, 0.119], ["O", "8f", 0.2434, 0.1196, 0.8805], ["O", "8f", 0.2625, 0.0758, 0.2554], ["O", "8f", 0.2981, 0.2165, 0.3891]], "relaxed_in": "r²SCAN", "starting_structure": "a calculated one from the Materials Project"}, "ground_state": {"method": "r²SCAN", "program": "dft", "energy_above_hull_meV_per_atom": 7, "magnetic_order": "none"}, "notes_on_the_results": {"notes": ["A strain of about 1% moves atoms by up to 0.96 Å, and that cell ends about 6 meV per atom below the relaxed crystal. So the crystal is unstable, or only a small barrier keeps it from a lower structure, and there are no reliable elastic constants. Atoms of the site O4, counting that element's sites in the structure's order, move furthest, one of them roughly along [011], under the strain ε₁ = −1%, ε₄ = +1.5% (x along a and y in the plane of a and b).", "A linear fit to the stresses all the same gives, in GPa, C₁₁ = 93.4, C₁₂ = −3.9, C₁₃ = 10.5, C₂₂ = 77.8, C₂₃ = 61.4, C₃₃ = 53.2, C₄₄ = 11.7, C₅₅ = 27.6, C₆₆ = 24.4 (atoms relaxed under strains of about 1%, x along a and y in the plane of a and b). Hill's mean of those gives a bulk modulus of 39.3 GPa and a shear modulus of 13.4 GPa. These numbers may be far off, and don't count as results.", "That fit includes the lower structure's stress, so its numbers aren't this crystal's.", "The remaining notes are on the crystal's structure and ground state.", "Another structure of this formula, a measured one (COD 1528018) in space group Amm2 too but with its atoms arranged differently, lies 6 meV per atom below the crystal."]}, "run_times": {"this_property": ["r²SCAN relaxation in a fixed cell for the elastic constants, 6 runs (39 atoms, 36 k-points): from 50 s (7 steps) to 2.0 min (13 steps) on 16 vCPUs, summing to 9.4 min."]}}